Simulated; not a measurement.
{"formula": "Cr2Co5Ir", "space_group": "Amm2", "property": "orbital make-up of the electronic states", "method": {"name": "r²SCAN, with Löwdin's projections of the states", "program": "our DFT code", "known_error": "In our tests on 61 crystals, our DFT code and VASP agreed within 0.05 eV on a centre and 1 point on a share nine times in ten, but another choice of orbitals often changes a share by 10 to 60% of itself, and typically moves a centre by 0.1 eV, or by 0.3 for an early metal's d and 0.7 for a metal's p."}, "notes": ["Our DFT code projects the states on free atoms' orbitals, made orthogonal by Löwdin's method, and our own script averages over energy, so counts and shares are approximate.", "A shell's centre is the mean energy of the middle 80% of its filled states, over all its element's atoms, and its marks are the means around their 10% and 90% points. Its count includes its share of the bonds, so a formally empty shell has one too.", "Energies are from the Fermi level, and states are counted down to −12 eV, or −17 for Cr 3d. A shell may have gaps between its marks, so its centre is a mean and needn't be a level. Weight in a distant band can pull a mark far out, and the centre too.", "Densities of states are of both spins, and are converged to about 5%, except beside narrow peaks and in dips. Those at the Fermi level are averaged over about 0.1 eV, so beside a steep edge they take in its tail.", "The rest of the states lies in shells that aren't named, such as most elements' outer s, or in no orbital, as between the atoms. Most metals' empty p shells aren't projected on, so their neighbours' counts and shares take in part of that weight.", "These states are calculated without spin–orbit coupling, which would split Ir 5d.", "The remaining notes are on the crystal's structure and ground state.", "r²SCAN puts the magnetic metals Cr, Fe and Co too low in energy beside many of their compounds, so one that has been made can seem unstable, most of all where that element is among its competing phases.", "r²SCAN can give a metal moments that are too large, or that the real one lacks, and can choose the wrong order."], "values": {"filled_shells": {"Cr 3d": {"electrons_per_atom": 5.0, "centre_eV": -2.7, "lower_mark_eV": -5.2, "upper_mark_eV": -0.7}, "Co 3d": {"electrons_per_atom": 7.8, "centre_eV": -2.73, "lower_mark_eV": -4.8, "upper_mark_eV": -0.9}, "Ir 5d": {"electrons_per_atom": 8.0, "centre_eV": -4.05, "lower_mark_eV": -5.8, "upper_mark_eV": -1.4}}, "states_at_the_fermi_level_per_eV_per_atom": 0.57, "mean_states_per_eV_per_atom_in_ranges_from_the_fermi_level": {"−1.5 to 0 eV": 1.11, "−0.3 to 0 eV": 0.59, "0 to 0.3 eV": 0.68, "0 to 1.5 eV": 1.2}, "shares_at_the_fermi_level_percent": {"Co 3d": 63, "Cr 3d": 19, "Ir 5d": 7, "the rest": 12}, "states_at_the_fermi_level_per_eV_per_atom_of_its_element": {"Cr 3d": 0.42, "Co 3d": 0.57, "Ir 5d": 0.3}}, "structure": {"cell": {"a": 4.126, "b": 5.101, "c": 8.888}, "sites": [["Cr", "2a", 0, 0, 0], ["Cr", "2b", 0.5, 0, 0.3344], ["Co", "2a", 0, 0, 0.5063], ["Co", "4d", 0, 0.2499, 0.2437], ["Co", "4e", 0.5, 0.2433, 0.585], ["Ir", "2b", 0.5, 0, 0.8307]], "relaxed_in": "r²SCAN", "starting_structure": "a calculated one from the Open Quantum Materials Database"}, "ground_state": {"method": "r²SCAN", "program": "our DFT code", "energy_above_hull_meV_per_atom": 111, "magnetic_order": "ferrimagnetic"}, "notes_on_the_results": {"notes": ["Within 1.5 eV of the Fermi level the density of states, per eV and atom and averaged over about 0.1 eV, is highest (1.94) at +0.85 eV. It stays above half of that from +0.33 to +1.23 eV. Within 1.5 eV of the Fermi level it is lowest (0.57) at +0.05 eV."]}, "run_times": {"this_property": ["Our DFT code, r²SCAN single point with density of states (8 atoms, 576 k-points, 3,600-point k-mesh for the density of states, spin-polarised): 1.8 min on 16 vCPUs (AMD EPYC)."]}}